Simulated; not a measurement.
{"formula": "La3NiCu3", "space_group": "C2/m", "property": "Bader charges", "method": {"name": "r²SCAN, with Bader's analysis of the density", "program": "our DFT code", "known_error": "In our tests on over 100 crystals, our DFT code's and VASP's mean charges of an element differed by 0.01 e in the median, and by about 0.3 e at most, in perchlorates, where our DFT code's match a calculation with all the electrons."}, "notes": ["Sites are numbered by element in the order of the structure's list, and are given only where an element's atoms differ by 0.05 e or more.", "A Bader charge is not an oxidation state: in a salt it's usually smaller, and in an alloy it also counts how the atoms share the space.", "Our own script averages the atoms' charges, and gives any maximum of the density on a bond between two like atoms of a non-metal or metalloid to those atoms.", "Electrons between the atoms, as in an electride, count as an atom's unless the density has a maximum there."], "structure": {"cell": {"a": 10.739, "b": 4.011, "c": 15.708, "beta": 109.81}, "sites": [["La", "4i", 0.0848, 0, 0.404], ["La", "4i", 0.1023, 0, 0.9222], ["La", "4i", 0.2635, 0, 0.2368], ["Ni", "4i", 0.2346, 0, 0.6282], ["Cu", "4i", 0.3878, 0, 0.4429], ["Cu", "4i", 0.3985, 0, 0.9224], ["Cu", "4i", 0.4425, 0, 0.7654]], "relaxed_in": "r²SCAN", "starting_structure": "a calculated one from the Alexandria database"}, "values": {"mean_charges_e": {"La": 1.22, "Ni": -0.87, "Cu": -0.93}, "charges_of_unlike_sites_e": {"La1": 1.37, "La2": 1.12, "La3": 1.19, "Cu1": -0.68, "Cu2": -1.1, "Cu3": -1.03}, "mean_basin_volumes_Å3": {"La": 24.9, "Ni": 19.0, "Cu": 21.8}}, "ground_state": {"method": "r²SCAN", "program": "our DFT code", "energy_above_hull_meV_per_atom": 12, "magnetic_order": "none"}, "run_times": {"this_property": ["Our DFT code, r²SCAN single point with Bader charges (14 atoms, 288 k-points): 45 s on 16 vCPUs (AMD EPYC)."]}}